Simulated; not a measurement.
{"formula": "YZr2Co9", "space_group": "R-3m", "property": "electric field gradients and quadrupole couplings", "method": {"name": "r²SCAN", "program": "dft", "known_error": "In our tests on 74 crystals, none a known magnet or with a U, 83 quadrupole couplings lay typically 10% from the measured ones, but small ones can be far off, and in four salts with nearly degenerate d orbitals Fe's Mössbauer splittings were mostly 1.6 to 3 times too large."}, "notes": ["The gradients are for atoms at rest. Vzz is the tensor's principal value of largest size. A coupling is the size of eQVzz/h, for the isotope's tabulated quadrupole moment Q (Stone, IAEA, INDC(NDS)-0833, 2021). A site's number counts its element's sites in the structure's order.", "The gradients are those of the magnetic state, whose order, uneven filling of the orbitals or slight distortion can give a site a gradient or an asymmetry that the structure's symmetry forbids. Where it makes a site's atoms differ, the largest is given. An NQR line leaves out the hyperfine field of that order, which would split it.", "The remaining notes are on the crystal's structure and ground state.", "r²SCAN puts the magnetic metals Cr, Fe and Co too low in energy beside many of their compounds, so one that has been made can seem unstable, most of all where that element is among its competing phases.", "r²SCAN can give a metal moments that are too large, or that the real one lacks, and can choose the wrong order."], "caution": "Some of these results are doubtful; see the notes after them.", "structure": {"cell": {"a": 4.904, "c": 23.775}, "sites": [["Y", "3a", 0, 0, 0], ["Zr", "6c", 0, 0, 0.1413], ["Co", "3b", 0, 0, 0.5], ["Co", "6c", 0, 0, 0.3302], ["Co", "18h", 0.1683, 0.8317, 0.2494]], "relaxed_in": "r²SCAN", "starting_structure": "a calculated one from the Alexandria database"}, "values": {"sites": {"Y": {"Vzz_1e21_V_per_m2": 6.0, "asymmetry": 0.0}, "Zr": {"Vzz_1e21_V_per_m2": 2.26, "asymmetry": 0.0, "isotope": "91Zr", "quadrupole_coupling_size_MHz": 9.6, "highest_NQR_line_MHz": 2.88}, "Co1": {"Vzz_1e21_V_per_m2": -6.87, "asymmetry": 0.0, "Vzz_axis": "along c", "isotope": "59Co", "quadrupole_coupling_size_MHz": 69.8, "highest_NQR_line_MHz": 14.9}, "Co2": {"Vzz_1e21_V_per_m2": -4.45, "asymmetry": 0.0, "Vzz_axis": "along c", "isotope": "59Co", "quadrupole_coupling_size_MHz": 45.2, "highest_NQR_line_MHz": 9.69}, "Co3": {"Vzz_1e21_V_per_m2": -4.89, "asymmetry": 0.63, "Vzz_axis": "at 42° to its shortest bond (to Co)", "isotope": "59Co", "quadrupole_coupling_size_MHz": 49.6, "highest_NQR_line_MHz": 10.2}}}, "ground_state": {"method": "r²SCAN", "program": "dft", "energy_above_hull_meV_per_atom": 35, "magnetic_order": "ferromagnetic"}, "notes_on_the_results": {"notes": ["By Löwdin's projections, Co1's d orbitals hold 7.77 electrons, and dxy + dx²−y² − (dxz + dyz)/2 − dz² is −0.06, with z along the axis of Vzz; Co2's d orbitals hold 7.77 electrons, and dxy + dx²−y² − (dxz + dyz)/2 − dz² is +0.04, with z along the axis of Vzz; Co3's d orbitals hold 7.79 electrons, and dxy + dx²−y² − (dxz + dyz)/2 − dz² is 0.00, with z along the axis of Vzz. These counts move charge from anions to cations, so they compare only between sites with like neighbours, and to about 0.03 electron. A positive imbalance makes Vzz more positive, but uneven p orbitals, which aren't counted, often outweigh it.", "At Y and Zr, a coarser mesh of k-points may change the gradient by up to a quarter, or by 0.04 × 10²¹ V/m² where it is small.", "The remaining notes are on the crystal's structure and ground state.", "Learned potentials relaxed some other structures of this formula and put them higher, and DFT didn't calculate them, so one may still be lower."]}, "run_times": {"this_property": ["r²SCAN single point with electric field gradients, 2 runs (12 atoms, spin-polarised): 31 s (500 k-points) and 82 s (1,323 k-points) on 16 vCPUs (AMD EPYC).", "r²SCAN single point (12 atoms, 500 k-points, spin-polarised): 43 s on 16 vCPUs (AMD EPYC).", "Together these used 42 vCPU-minutes."]}}